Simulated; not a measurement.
{"formula": "MnTiV4O12", "space_group": "C2", "property": "orbital make-up of the electronic states", "method": {"name": "r²SCAN+U (U = 1.7 eV on Mn, 1.4 eV on Ti and 1 eV on V), with Löwdin's projections of the states", "program": "our DFT code", "known_error": "In our tests on eleven compounds of Cr to Ni, VASP's U, which acts on other orbitals than our DFT code's, gave the d states 1 to 9 points more of the valence edge, in one made the lowest empty state another band's, and moved the d states' centre up by up to 0.4 eV and the anion's p down by up to 0.6 in the five where those were compared, while another choice of orbitals often changes a share by 10 to 60% of itself."}, "notes": ["Our DFT code projects the states on free atoms' orbitals, made orthogonal by Löwdin's method, and our own script averages over energy, so counts and shares are approximate.", "A shell's centre is the mean energy of the middle 80% of its filled states, over all its element's atoms, and its marks are the means around their 10% and 90% points. Its count includes its share of the bonds, so a formally empty shell has one too.", "What a shell has below the lowest energy that is counted, as in the 2s bands of N, O and F, is left out, so its count can be short.", "Energies are from the valence-band top, and states are counted down to −12 eV. A shell may have gaps between its marks, so its centre is a mean and needn't be a level. Weight in a distant band can pull a mark far out, and the centre too.", "The U lowers the filled states of the shell that it acts on and raises the empty ones, so these figures depend on its size.", "The shares of the highest filled and the lowest empty state are means over any states that are degenerate with them. Those within 0.3 eV can differ, since a flatter band nearby can outweigh that state.", "The rest of the states lies in shells that aren't named, such as most elements' outer s, or in no orbital, as between the atoms. Most metals' empty p shells aren't projected on, so their neighbours' counts and shares take in part of that weight.", "The remaining notes are on the crystal's structure and ground state.", "In our tests on oxides, the gap in r²SCAN with a U missed measured ones by 0.5 eV on average, and was about as often too wide as too narrow.", "r²SCAN+U can choose the wrong magnetic order, or give one to a crystal that really has none."], "caution": "The crystal's structure or ground state is in some doubt; see the notes after the results.", "values": {"filled_shells": {"Mn 3d": {"electrons_per_atom": 5.1, "centre_eV": -2.72, "lower_mark_eV": -5.4, "upper_mark_eV": -0.8}, "Ti 3d": {"electrons_per_atom": 1.8, "centre_eV": -4.95, "lower_mark_eV": -6.0, "upper_mark_eV": -2.7}, "V 3d": {"electrons_per_atom": 2.9, "centre_eV": -4.42, "lower_mark_eV": -5.9, "upper_mark_eV": -0.9}, "O 2p": {"electrons_per_atom": 4.8, "centre_eV": -3.99, "lower_mark_eV": -5.8, "upper_mark_eV": -2.2}}, "shares_within_0.3_eV_of_the_valence_band_top_percent": {"V 3d": 60, "O 2p": 28, "Mn 3d": 8, "Ti 3d": 2, "the rest": 3}, "shares_within_0.3_eV_of_the_conduction_band_bottom_percent": {"V 3d": 59, "Ti 3d": 27, "O 2p": 11, "the rest": 3}, "shares_of_the_highest_filled_state_percent": {"V 3d": 55, "O 2p": 31, "Mn 3d": 10, "Ti 3d": 1, "the rest": 3}, "shares_of_the_lowest_empty_state_percent": {"V 3d": 62, "Ti 3d": 30, "O 2p": 6, "the rest": 2}, "other_spins_edge_below_the_valence_band_top_eV": 1.92, "other_spins_edge_above_the_conduction_band_bottom_eV": 0.44, "top_and_bottom_have_opposite_spins": false}, "structure": {"cell": {"a": 10.504, "b": 8.954, "c": 5.562, "beta": 107.86}, "sites": [["Mn", "2a", 0, -0.0038, 0], ["Ti", "2b", 0, 0.1739, 0.5], ["V", "4c", 0.2193, 0.6921, 0.0511], ["V", "4c", 0.2197, 0.4872, 0.5696], ["O", "4c", 0.1051, 0.0282, 0.3983], ["O", "4c", 0.1082, 0.1688, 0.8616], ["O", "4c", 0.1272, 0.3317, 0.4704], ["O", "4c", 0.1545, 0.6289, 0.746], ["O", "4c", 0.162, 0.5933, 0.2539], ["O", "4c", 0.1835, 0.879, 0.0763]], "relaxed_in": "r²SCAN+U (U = 1.7 eV on Mn, 1.4 eV on Ti and 1 eV on V)", "starting_structure": "a calculated one from the Alexandria database"}, "ground_state": {"method": "r²SCAN+U", "program": "our DFT code", "energy_above_hull_meV_per_atom": 58, "magnetic_order": "ferromagnetic", "kind_of_order_is_decided_in_this_method": false}, "notes_on_the_results": {"notes": ["The remaining notes are on the crystal's structure and ground state.", "The magnetic order is undecided, since the lowest states are too close to rank with confidence.", "The gap depends on the order: in r²SCAN+U and on the same k-points, another state, with opposed spins and no net moment, has a gap that is 0.27 eV wider.", "The electrons with a U may settle in several states, and this is the lowest that a search found in this cell."]}, "run_times": {"this_property": ["Our DFT code, r²SCAN+U single point with density of states (18 atoms, 80 k-points, 891-point k-mesh for the density of states, spin-polarised): 2.4 min on 16 vCPUs (AMD EPYC)."]}}